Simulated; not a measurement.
{"formula": "Y3IrAl3SnSi", "space_group": "P-6", "property": "Mössbauer parameters", "of": {"nucleus": "119Sn"}, "method": {"name": "r²SCAN", "program": "dft", "known_error": "In our tests its isomer shifts missed 27 measured ones by 0.12 mm/s on average, and its splittings were typically a quarter off, and too large for tin(II)."}, "notes": ["The parameters are for atoms at rest. Velocities are for the γ ray of 23.87 keV. The splitting has the sign of eQVzz, for the excited level's tabulated quadrupole moment Q of −132 mb (Stone, IAEA, INDC(NDS)-0833, 2021).", "The isomer shift is against CaSnO₃ or SnO₂, from the density at the nucleus by a straight line that is fitted to the measured shifts of 27 sites. How well it ranks similar crystals hasn't been tested.", "Spin–orbit coupling is left out, which can move the gradients at and beside Ir and Sn. In our tests it moved some heavy elements' by next to nothing, and Bi's in Bi₂Se₃ by over half."], "structure": {"cell": {"a": 7.063, "c": 4.273}, "sites": [["Y", "3j", 0.4144, 0.0117, 0], ["Ir", "1a", 0, 0, 0], ["Al", "3k", 0.2289, 0.2194, 0.5], ["Sn", "1d", "1/3", "2/3", 0.5], ["Si", "1f", "2/3", "1/3", 0.5]], "relaxed_in": "r²SCAN", "starting_structure": "a calculated one from the Open Quantum Materials Database"}, "values": {"sites": {"Sn": {"isomer_shift_mm_per_s": 1.76, "quadrupole_splitting_mm_per_s": 1.15, "Vzz_1e21_V_per_m2": -13.9, "asymmetry": 0, "Vzz_axis": "along c"}}}, "ground_state": {"method": "r²SCAN", "program": "dft", "energy_above_hull_meV_per_atom": 35, "magnetic_order": "none"}, "notes_on_the_results": {"notes": ["By Löwdin's projections, Sn's valence shell holds 1.22 s and 3.12 p electrons, of which the p orbital along the axis of Vzz holds 1.16 electrons, and the two across it 0.98 each on average. These counts move charge from anions to cations, so they compare only between sites with like neighbours, and to about 0.03 electron. In our tests an imbalance of under 0.2 electron followed the gradient poorly. In a few test crystals an s electron was worth about +3.6 mm/s of shift, and a p electron −0.4."]}, "run_times": {"this_property": ["r²SCAN single point with electric field gradients, 2 runs (9 atoms): 13 s (1,215 k-points) and 17 s (2,736 k-points) on 16 vCPUs (AMD EPYC).", "r²SCAN single point (9 atoms, 588 k-points): 25 s on 4 vCPUs (AMD EPYC).", "Together these used 9.7 vCPU-minutes."]}}